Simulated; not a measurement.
{"formula": "AlPO4", "space_group": "P3_121", "property": "point defect", "of": {"defect": "O vacancy", "site": ["O", "6c", 0.1229, 0.7069, 0.2694]}, "method": {"name": "DD-RSH-CAM supercell at one k-point, with the atoms held where r²SCAN left them after a search in PBEsol, and corrected for its size", "program": "VASP 6.6.1, with our DFT code for the band gap and the permittivities, and pydefect 0.10.1 for the correction", "known_error": "Seven anion vacancies' levels were 0.2 eV from measured ones on average."}, "notes": ["Only the nearest neighbours are listed, so longer bonds may be left out.", "In our tests on nine oxides of Zn, Cd or main-group metals, DD-RSH-CAM's gap was always wider than the measured one, by 0.7 eV on average. So this gap may be too wide, and levels may lie nearer one edge or both than is given.", "The remaining notes are on the crystal's structure and ground state.", "The gap in r²SCAN is typically 20 to 30% too narrow, by our tests."], "caution": "Some of these results are doubtful; see the notes after them.", "structure": {"cell": {"a": 4.952, "c": 10.972}, "sites": [["Al", "3a", 0.4658, 0, "1/3"], ["P", "3b", 0.4659, 0, "5/6"], ["O", "6c", 0.1229, 0.7069, 0.2694], ["O", "6c", 0.1557, 0.7413, 0.7833]], "relaxed_in": "r²SCAN", "starting_structure": "a measured one from the Crystallography Open Database"}, "values": {"host_band_gap_eV": 10.93, "stable_charges": [2, 0], "further_charges_may_be_stable": true, "transition_levels": [{"charges": "+2/0", "above_valence_band_eV": 4.74, "below_conduction_band_eV": 6.19}]}, "ground_state": {"method": "r²SCAN", "program": "our DFT code", "energy_above_hull_meV_per_atom": 0, "magnetic_order": "none"}, "notes_on_the_results": {"notes": ["Charges from +2 to 0 were calculated, in a supercell of 72 atoms whose images lie 9.9 Å apart. There, at one mean-value k-point, away from Γ, VASP relaxed nine defect structures with PBEsol, and then, with r²SCAN, the best at each charge that the defect held. A relaxation stops, often at its first step in the second functional, once it is predicted to gain under 4 meV more in the first or 8 meV in the second, and that gain is counted. One that runs out of steps may have up to 50 meV left. The size correction (after Kumagai and Oba) uses a static permittivity of 4.5. Of two sites it is on the one that is lowest at a charge of +2, by 0.69 eV in PBEsol. Its other charges were started only there, and on another site its levels may differ.", "VASP then ran DD-RSH-CAM on three of the defect's structures and on the perfect cell, with the atoms held. Those are the states that were stable in r²SCAN or might become so, and the hybrid hasn't tested any other charge. The valence-band top is the perfect cell's highest level, moved by r²SCAN's step from its k-point to the true top, and the gap of 10.9 eV is DD-RSH-CAM's by our DFT code. DD-RSH-CAM's share of exact exchange falls from 100% at short range to 43% at long range, which is the inverse of the crystal's electronic permittivity, and is half way between at 0.3 Å.", "As the Fermi level rises through the gap, the defect's charge goes from +2 to 0. (+2/0) lies 4.74 eV above the valence-band top and 6.19 eV below the conduction-band bottom. It takes more than one electron at once (negative U), and there the charge +1 lies 0.96 eV higher. No negative state was found to be stable in the gap.", "Counting from the valence-band top, the study from r²SCAN's energies, in HSE06's gap of 7.7 eV, has (+2/0) at 2.52 eV. That puts (+2/0) 5.19 eV below HSE06's conduction-band bottom.", "At a charge of +2, one P atom nearby moves 1.4 Å away from the site, and then has 4 O at 1.49 to 1.75 Å. At a charge of 0, its nearest P (at first 1.53 Å away) moves about 0.4 Å inwards, and its nearest Al (at first 1.74 Å away) moves about 0.15 Å inwards.", "At a charge of 0, DD-RSH-CAM leaves a force of 1.8 eV/Å, net of any in the perfect cell, on an atom, so that state might gain up to some tenths of an eV by relaxing.", "At a charge of 0 at least one starting structure didn't settle, or rearranged the whole cell, and is left out. No run was made at a negative charge, since the search stops where PBEsol shows no level of the defect's own for more electrons, so such a state isn't ruled out."]}, "run_times": {"this_property": ["Our DFT code, r²SCAN DFPT permittivity and Born charges with their ground state (18 atoms, 75 k-points, further k-points of its own for the field's response): 10 s on 16 vCPUs (AMD EPYC).", "Our DFT code, RPA@r²SCAN dielectric matrix at one q-point with its ground state (18 atoms, 4 k-points, 972 empty bands, 150 eV screening cutoff): 15 s on 16 vCPUs (AMD EPYC).", "Our DFT code, DD-RSH-CAM single point (18 atoms, 36 k-points): 34 s on 16 vCPUs (AMD EPYC).", "Our DFT code, DD-RSH-CAM's screened stand-in single point with band energies (18 atoms, 36 k-points, bands at 1 k-point): 49 s on 16 vCPUs (AMD EPYC).", "Our DFT code, r²SCAN single point (18 atoms, 75 k-points): 11 s on 4 vCPUs (AMD EPYC).", "Our DFT code, HSE06 single point with band energies (18 atoms, 36 k-points, bands at 1 k-point): 36 s on 16 vCPUs (AMD EPYC).", "Our DFT code, r²SCAN single point with band energies (18 atoms, 108 k-points, bands at 4 k-points): 8 s on 4 vCPUs (AMD EPYC).", "Our DFT code, r²SCAN DFPT Γ-point phonons, permittivity and Born charges with their ground state (18 atoms, 75 k-points, further k-points of its own for the field's response): 34 s on 16 vCPUs (AMD EPYC).", "pydefect, finite-size charge corrections, 9 runs: 2 to 5 s each on 4 vCPUs (AMD EPYC), summing to 22 s.", "Its runs, timed or not, include those on the perfect crystal, and the semilocal search for the defect's structures."]}}